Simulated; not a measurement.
{"formula": "YTiSbO6", "space_group": "P312", "property": "piezoelectric response", "method": {"name": "r²SCAN, from the Berry phases and stresses of strained cells, the Born charges and the vibrations at Γ, at 0 K", "program": "dft", "known_error": "In our tests of r²SCAN on three crystals like wurtzite, d₃₃ was 2 to 20% from the measured one, and a soft crystal's coefficients, or those whose electrons' and atoms' parts largely cancel, can be much further off."}, "notes": ["The coefficients are the independent ones of one domain, in Voigt's notation, with x along a and y in the plane of a and b. e is for a held strain, and d for a free crystal. Both change sign in the inverted crystal.", "The values leave out spin–orbit coupling.", "The remaining notes are on the crystal's structure and ground state.", "In a wide-gap oxide of Ti, V, Nb, Ta, Mo or W, the gap in r²SCAN is typically 0 to 15% below the measured edge of absorption, by our tests."], "values": {"largest_longitudinal_e_C_per_m2": 0.03, "largest_longitudinal_d_pC_per_N": 0.9, "largest_shear_d_pC_per_N": 5.1, "size_of_hydrostatic_d_pC_per_N": 0.0, "largest_longitudinal_g_mV_m_per_N": 4.8, "largest_thickness_coupling_k2_percent": 0.0, "largest_shear_thickness_coupling_k2_percent": 0.4, "largest_clamped_film_e31f_C_per_m2": 0.39, "largest_harvesting_figure_GPa": 0.79, "e_C_per_m2": {"e14": -0.36, "e22": 0.03}, "d_pC_per_N": {"d14": -4.9, "d22": 0.9}, "elastic_constants_GPa": {"C11": 305, "C12": 142, "C13": 107, "C33": 191, "C44": 81.4, "C15": 24.1}}, "structure": {"cell": {"a": 5.17, "c": 4.86}, "sites": [["Y", "1a", 0, 0, 0], ["Ti", "1d", "1/3", "2/3", 0.5], ["Sb", "1f", "2/3", "1/3", 0.5], ["O", "6l", 0.002, 0.3625, 0.2784]], "relaxed_in": "r²SCAN", "starting_structure": "a calculated one, made by putting other elements into a structure from the Materials Project or the Crystallography Open Database and relaxing it with the learned potential PET-OMat"}, "ground_state": {"method": "r²SCAN", "program": "dft", "energy_above_hull_meV_per_atom": 20, "magnetic_order": "none"}, "notes_on_the_results": {"notes": ["The longitudinal e is largest in size along the lattice's [1 −1 0], at +0.03 C/m². Of that, −0.01 comes from the electrons with the atoms held, and +0.04 from the atoms' shifts.", "A plate's most nearly longitudinal thickness vibration has a coupling k² of under 0.1%, however the plate is cut. A shear thickness vibration's k² is up to 0.4%, with the normal along (x, y, z) = (0.72, 0.00, 0.70). Its motion is along (x, y, z) = (0.00, 1.00, 0.00), with an e of 0.19 C/m² in size and a stiffness at zero field of 57.3 GPa. The static permittivity along that normal is 19.4.", "In a film that its substrate holds in the plane, the transverse coefficient e₃₁,f, which is the charge on its faces for a stretch in the plane, is up to 0.39 C/m² in size, with the film's normal along the lattice's [1 −1 0]. With that normal, e₃₁,f is −0.39 C/m² for a stretch along (x, y, z) = (0.36, 0.63, 0.69), against +0.33 for one across that. Of the −0.39, −0.08 comes from the electrons with the atoms held, and −0.31 from the atoms' shifts, to which the vibration at 528 cm⁻¹ (96% O, by kinetic energy) gives −0.58. The harvesting figure e₃₁,f²/ε is up to 0.79 GPa, with the normal along the lattice's [1 −1 0], where the film's relative permittivity is 21.3.", "In size, the largest longitudinal d is 0.9 pC/N, along the lattice's [1 −1 0]. The largest voltage coefficient g of a plate with electrodes on its faces, which is d over the free crystal's permittivity, both along its normal, is 4.8 mV m/N, along the lattice's [1 −1 0]. The largest shear coefficient of any cut is 5.1 pC/N in size, with the field along (x, y, z) = (−0.98, 0.00, 0.18), and the shear in the plane normal to the field. The crystal isn't polar, so an equal pressure on all sides gives no polarisation."]}, "run_times": {"this_property": ["r²SCAN DFPT Γ-point phonons, permittivity and Born charges with their ground state (9 atoms, 96 k-points, further k-points of its own for the field's response): 23 s on 16 vCPUs (Intel Xeon).", "r²SCAN single point with Berry-phase polarisation, 5 runs (9 atoms, 5×5×5 k-mesh): 11 to 16 s each on 4 vCPUs (Intel Xeon), summing to 75 s.", "Together these used 11 vCPU-minutes."]}}